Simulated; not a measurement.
{"formula": "AgVO3·H2O", "space_group": "Pnma", "property": "point defect", "of": {"defect": "W on V's site"}, "method": {"name": "HSE06 supercell at one k-point, with the atoms held where r²SCAN+rVV10 left them after a search in PBEsol, and corrected for its size", "program": "VASP 6.6.1, with our DFT code for the band gap and the permittivities, and pydefect 0.10.1 for the correction"}, "notes": ["Spin–orbit coupling is left out, though it is strong in the 5d shell of W, so any level or spin that involves that shell is less sure.", "The remaining notes are on the crystal's structure and ground state.", "r²SCAN+rVV10 puts Cu's and Ag's filled d levels too high, so such a compound's gap is typically 0.8 to 1.5 eV too narrow, and can close."], "caution": "Some of these results are doubtful; see the notes after them.", "values": {"stable_charges": null, "transition_levels": null}, "structure": {"cell": {"a": 6.565, "b": 3.69, "c": 15.382}, "sites": [["Ag", "4c", 0.0861, 0.25, 0.0941], ["V", "4c", 0.3804, 0.25, 0.9387], ["O", "4c", 0.0842, 0.25, 0.4685], ["O", "4c", 0.1243, 0.25, 0.9453], ["O", "4c", 0.1995, 0.25, 0.2282], ["O", "4c", 0.4513, 0.25, 0.8372], ["H", "8d", 0.1427, 0.0449, 0.2608]], "relaxed_in": "r²SCAN+rVV10", "starting_structure": "a measured one from the Crystallography Open Database"}, "ground_state": {"method": "r²SCAN+rVV10", "program": "our DFT code", "energy_above_hull_meV_per_atom": 57, "magnetic_order": "none"}, "notes_on_the_results": {"notes": ["Charges from +1 to −1 were calculated, in a supercell of 128 atoms whose images lie 9.9 Å apart. There, at one mean-value k-point, away from Γ, VASP relaxed ten defect structures with PBEsol, and then, with r²SCAN+rVV10, the best at each charge that the defect held. A relaxation stops, often at its first step in the second functional, once it is predicted to gain under 4 meV more in the first or 8 meV in the second, and that gain is counted. One that runs out of steps may have up to 50 meV left. The size correction (after Kumagai and Oba) uses a static permittivity taken as 6.3 to 14.6 by axis. In our DFT code's perturbation theory with r²SCAN a polar vibration is too near zero in frequency to fix the permittivity, and that vibration is taken as real and very soft.", "VASP then ran HSE06 on three of the defect's structures and on the perfect cell, with the atoms held. Those are the states that were stable in r²SCAN or might become so, with any other spin that lay lowest in PBEsol but that neither of the two could hold, and the hybrid hasn't tested any other charge. The valence-band top is the perfect cell's highest level, moved by r²SCAN's step from its k-point to the true top, and the gap of 3.3 eV is HSE06's by our DFT code.", "Its levels in HSE06 aren't settled, since not every run finished soundly.", "Counting from the valence-band top, the study from r²SCAN+rVV10's energies, in the same gap, has (+1/0) at 2.32 eV.", "These further numbers aren't settled. By HSE06's own states, at +1 and 0, (+1/0) lies 0.96 eV below the conduction-band bottom.", "The remaining notes are on the crystal's structure and ground state.", "The crystal's relaxation moved far from the starting structure.", "Its volume ends 9% smaller and its cell's a ends 8% shorter than in the measured structure from which it began. The calculation leaves out thermal and zero-point expansion."], "on_the_method": {"known_error": "Twenty donors' levels were 0.13 eV from measured ones on average, but the eight deeper than 0.1 eV were 0.3 off and the worst 1.2."}}, "run_times": {"this_property": ["Our DFT code, r²SCAN single point (32 atoms, 24 k-points): 12 s on 4 vCPUs (AMD EPYC).", "Our DFT code, r²SCAN single point (32 atoms, 108 k-points): 17 s on 16 vCPUs (AMD EPYC).", "Our DFT code, r²SCAN single point with band energies, 3 runs (32 atoms, 24 k-points): from 10 s (bands at 25 k-points) to 14 s (bands at 36 k-points) on 16 vCPUs (AMD EPYC), summing to 38 s.", "Our DFT code, HSE06 single point with band energies (32 atoms, 24 k-points, bands at 3 k-points): 2.7 min on 16 vCPUs (AMD EPYC).", "Our DFT code, r²SCAN single point with band energies (32 atoms, 64 k-points, bands at 4 k-points): 9 s on 16 vCPUs (AMD EPYC).", "Our DFT code, r²SCAN DFPT Γ-point phonons, permittivity and Born charges with their ground state (32 atoms, 40 k-points, further k-points of its own for the field's response): 76 s on 16 vCPUs (AMD EPYC).", "pydefect, finite-size charge corrections, 11 runs: 2 to 3 s each on 4 vCPUs (AMD EPYC), summing to 32 s.", "Its runs, timed or not, include those on the perfect crystal, and the semilocal search for the defect's structures."]}}